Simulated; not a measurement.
{"formula": "BaSrAuGe3", "space_group": "Fmmm", "property": "optical response and colour of a metal", "method": {"name": "r²SCAN", "program": "dft", "known_error": "In our tests on 21 metals, its reflectance near 633 nm missed the measured one by 4 percentage points in the median, but by 19 to 28 in copper, TiN and AuAl₂, and in an earlier test by 38 in VN."}, "notes": ["The spectrum is that of independent particles, without local fields or spin–orbit coupling. The free electrons' damping isn't calculated, but taken as 0.1 eV. The transitions between bands are smeared by 0.1 eV, and their lifetimes, which would smooth peaks and dips, are left out.", "A reflectance is a flat surface's at normal incidence, and the colour is that of its mirror reflection in daylight. They and ε are means over polarisations. The film is free-standing and has that mean ε, and the sunlight is AM1.5G. The sphere is far smaller than the wavelength, and a value for a range is a mean over photon energy.", "The lowest plasmon is taken as the first energy at which ε₁ rises through zero with an ε₂ under 2, or under 5 if that zero is sharp. The strongest peak of energy loss can lie far higher. Over 8 eV ε₁ often grazes zero, so the plasmon can be many eV wide, and another zero could have counted. Its energy hasn't been tested against measurement."], "values": {"unscreened_plasma_energy_of_free_electrons_eV": 1.88, "least_unscreened_plasma_energy_over_polarisations_eV": 1.3, "polarisation_of_plasmon_and_onset": "along c", "lowest_plasmon_eV": 11.89, "interband_onset_eV": null, "reflectance_percent": {"450 nm": 41, "550 nm": 43, "633 nm": 43, "650 nm": 42}, "permittivity_at_633_nm": {"ε1": 6.7, "ε2": 17}, "interband_ε2": {"0.5 eV": 26, "0.75 eV": 30, "1 eV": 17, "1.25 eV": 14, "1.5 eV": 14, "2 eV": 17, "3 eV": 12, "5 eV": 6.5}, "colour_CIELAB": {"L*": 72, "a*": -1, "b*": 1, "C*": 1}, "sunlight_absorbed_by_an_opaque_piece_percent": 56, "daylight_through_a_10_nm_film_percent": 30, "width_of_hyperbolic_range_eV": 0.0, "absorption_of_a_small_sphere_in_water_um2_per_um3": {"400 to 700 nm": 12, "700 to 1350 nm": 6.5}, "mean_interband_ε2_from_800_to_2500_nm": 20}, "structure": {"cell": {"a": 8.753, "b": 9.65, "c": 15.089}, "sites": [["Ba", "8h", 0, 0.2479, 0], ["Sr", "8f", 0.25, 0.25, 0.25], ["Au", "8i", 0, 0, 0.3313], ["Ge", "8i", 0, 0, 0.1655], ["Ge", "16n", 0.2487, 0, 0.0838]], "relaxed_in": "r²SCAN", "starting_structure": "a calculated one from the Open Quantum Materials Database"}, "ground_state": {"method": "r²SCAN", "program": "dft", "energy_above_hull_meV_per_atom": 3, "magnetic_order": "none"}, "notes_on_the_results": {"notes": ["The free electrons' plasma energy is 1.88 eV (2.0 along a, 1.3 along b and 2.2 along c). The plasmon is given for light polarised along c, where the crystal conducts best. That polarisation's ε₁ first rises through zero at 0.33 eV, but with an ε₂ of 49 that is too damped to count as a plasmon. The lowest zero that is sharp, or has little loss, is the plasmon at 11.89 eV.", "Up to 8 eV, the mean ε₂ of the transitions between bands has local peaks of 30 at 0.7 eV and 17 at 2.0 eV. For light polarised along c, the ε₂ of the transitions between bands is already over 1 at 0.3 eV, the lowest energy that is looked at, so no onset is given. A clear window, in which it stays under 1 just above the plasmon, is looked for only where the plasmon lies under 5 eV.", "At 633 nm, by axis, ε is 5.8 + 22i along a, 6.2 + 3.2i along b and 8.1 + 26i along c. Depending on the polarisation, it reflects 52% along a, 22% along b and 54% along c, a contrast of 32 points.", "The absorption of a small sphere of it in water has no strong, clear peak between 0.5 and 5 eV, but rises to 74 μm² per μm³ by 5 eV. The sphere's plasmon needs ε₁ near −3.5 and a small ε₂.", "From 3.17 eV to 6.09 eV, ε₁ is negative for one polarisation and positive for another, and that is the widest of several such stretches. But to count as hyperbolic it has to be larger in size than ε₂ in both, and no such range is 0.05 eV wide. Within that stretch it comes nearest at 4.79 eV, where ε is −3.0 + 6.9i along a, 4.2 + 7.5i along b and −3.8 + 6.7i along c."]}, "run_times": {"this_property": ["r²SCAN single point with independent-particle optics (12 atoms, 180 k-points, 191 bands, k·p interpolation between the k-points): 3.6 min on 4 vCPUs (AMD EPYC)."]}}